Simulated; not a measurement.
{"material": "amorphous SiO₂/largely crystalline HfO₂ with an oxide layer of 75% Al and 25% Ho", "family": "dipole layers between amorphous silica and largely crystalline hafnia", "design": {"dopant": "Al", "codopant": "Ho", "share": 25}, "added_cations_1e14_per_cm2": {"Al": 5.44, "Ho": 1.81}, "method": "Learned potentials made this structure. NEP89 quenched the two films, and PET-MAD relaxed them, and then, with every mass set to 25 u, melted the middle of the stack at 5000 K, held it at 3200 K for 4.5 ps, cooled it to 1400 K in 9 ps and then to 100 K, and relaxed it. r²SCAN in our DFT code at 500 eV (PAW, Γ point, dipole correction) then relaxed it for up to 12 steps, towards 0.12 eV/Å. Atoms tagged 0 stayed where the potentials put them, and those tagged 2 moved as one body. The undoped stacks' and crystalline oxides' values were calculated beforehand in our DFT code, with the same PAW files. A threshold shift is the vacuum step of a blank, which is the same stack with a layer of HfO₂, less this stack's. The learned potential is poor for open 4f shells, so it melted Y in place of Ho, and only the DFT relaxation tells the two apart. There Ho is trivalent, with its 4f electrons held in the core, so their levels are left out of the gap.", "check_against_measurements": "This method missed its check: for six elements, differences between mean shifts were 0.32 V off, where 0.25 was allowed and predicting no change gives 0.44. That supports a large change's direction, and not its size. The other quantities are unchecked. Measured with Al alone, in other stacks: +40 mV for each 10¹⁴/cm² (Suarez-Segovia et al., IEEE Electron Device Letters), and +0.12 V for 0.56 nm of its oxide (Zheng et al., IEEE Transactions on Electron Devices, 2022). No measured shift was compared for Ho.", "limits": "There is no silicon channel, gate metal or fixed charge, and the layer was put at the interface by hand. The potentials have no explicit long-range electrostatics. PET-MAD's energies favour large dipoles more than r²SCAN's do, so it probably exaggerates differences between layers. The slab's free faces can set its gap. The melt's height is fixed by an assumed volume for each oxide, which the added thickness mostly repeats.", "note": "This is one small glass. Its step scatters from glass to glass by 0.6 to 1.2 V, depending on the layer, so only the mean of many is a prediction. A state's shares are as our DFT code divides it among the atoms, and another division would give other shares.", "caution": "Some of these results are doubtful; see the notes after them.", "zero_of_the_shifts": "The blank only adds HfO₂ to HfO₂, which should shift nothing, yet its vacuum step lies 0.26 ± 0.05 V from that of the stack with no layer, for an unknown cause. So the zero of these shifts is unsure by about that much, and those from the blank were mostly more negative than the measured ones.", "threshold_shift_of_all_cells_V": {"mean": 0.084, "standard_error": 0.072, "cells": 127, "mean_from_the_stack_with_no_layer": 0.348}, "r2SCAN": {"vacuum_step_hafnia_less_silica_eV": -1.289, "slab_gap_eV": 3.908, "highest_filled_state_shares": {"O": 0.94, "Si": 0.0, "Hf": 0.01, "Al": 0.02, "Ho": 0.03}, "lowest_empty_state_shares": {"O": 0.45, "Si": 0.0, "Hf": 0.54, "Al": 0.01, "Ho": 0.0}, "threshold_shift_V": 0.339, "largest_force_left_eV_per_angstrom": 0.077, "dopants": {"Al": {"effective_coordination_number": 4.5, "oxygen_bond_angstrom": 1.816, "share_of_its_oxygens_on_Si": 0.47, "share_of_its_oxygens_on_Hf": 0.47}, "Ho": {"effective_coordination_number": 5.17, "oxygen_bond_angstrom": 2.246, "share_of_its_oxygens_on_Si": 0.58, "share_of_its_oxygens_on_Hf": 0.5}}, "Si_O_Si_bridges": 40, "oxygens_on_one_Si": 16, "O_O_bonds": 0}, "structure_from_the_learned_potentials": {"cell_angstrom": [10.5, 10.5, 28.0], "elements": "O O O O Si O O Si O O O Si O O Si O O Si O O O O O O O O O O Si O Si O Si O O Si O Si O O O O Si O Si O O Si O O Si Si Si O O Si O O O O O Si Si O Si Si O Si Si Si O O O O O O O O O O Hf Hf Hf Hf Hf O Hf O O Hf Hf O O O O O O O O Hf O O O Hf Hf O Hf O O Hf Hf O Hf O O Hf O O O O O O Hf O O Hf Hf Hf O O Hf Hf Hf O Hf O O O O O O O O O Al O Al O O O Al Ho O O Al O O Al O Al O O Ho O", "tags": "01000010101100001000110010110110011101110110101010101000111111100011011021212121222121112212122222112212122111122221211112211211211122221111122111111111111111111111", "positions_angstrom": [[1.927, 1.31, 7.413], [7.691, 9.331, 12.727], [3.949, 4.829, 5.642], [0.362, 1.265, 5.292], [1.901, 1.433, 5.78], [4.692, 8.739, 5.158], [8.741, 5.557, 11.228], [2.369, 4.428, 5.772], [1.012, 1.373, 12.009], [0.579, 6.617, 7.216], [3.71, 6.325, 11.363], [5.709, 3.851, 14.248], [9.398, 4.539, 6.993], [5.057, 4.369, 7.843], [8.849, 8.543, 5.838], [2.846, 0.21, 5.266], [0.448, 9.327, 11.705], [0.757, 1.27, 8.53], [10.086, 7.746, 5.116], [2.122, 8.178, 5.637], [9.044, 0.656, 11.402], [0.853, 6.259, 11.566], [7.41, 8.107, 5.205], [7.438, 3.297, 8.218], [5.355, 2.586, 9.794], [5.612, 6.641, 6.452], [4.723, 8.147, 9.579], [2.211, 8.189, 10.03], [5.364, 5.053, 6.412], [0.121, 3.845, 11.619], [1.298, 6.585, 15.242], [6.166, 9.104, 7.276], [8.04, 3.655, 6.741], [2.597, 3.238, 11.792], [0.01, 5.086, 9.3], [8.645, 8.195, 9.004], [9.86, 1.13, 7.725], [10.377, 0.241, 12.2], [2.863, 8.082, 18.35], [0.974, 2.468, 9.578], [2.357, 2.89, 5.218], [7.895, 9.36, 9.889], [7.374, 6.072, 10.582], [6.804, 4.389, 5.931], [1.209, 2.74, 11.146], [1.598, 4.3, 7.228], [3.911, 1.036, 11.401], [5.981, 8.136, 5.968], [6.466, 0.651, 11.253], [1.528, 5.65, 5.017], [5.15, 1.099, 10.4], [9.491, 1.085, 6.138], [6.062, 3.763, 8.988], [8.904, 10.156, 5.686], [3.611, 9.394, 7.464], [0.962, 7.053, 5.698], [5.12, 9.926, 17.116], [10.124, 8.042, 9.617], [7.725, 6.898, 9.249], [0.885, 10.378, 9.366], [6.39, 4.888, 10.116], [7.733, 10.194, 11.281], [3.6, 7.881, 10.793], [8.875, 8.168, 7.412], [4.966, 9.235, 8.355], [0.256, 5.11, 7.731], [3.746, 8.719, 12.161], [10.291, 5.311, 10.888], [3.306, 9.262, 5.864], [0.828, 8.964, 10.16], [5.124, 0.154, 9.096], [8.444, 2.309, 5.918], [2.649, 6.67, 22.921], [3.525, 1.309, 16.768], [2.645, 1.421, 22.924], [7.476, 0.921, 15.142], [6.146, 9.11, 22.979], [1.969, 2.615, 14.464], [4.394, 1.46, 20.969], [7.761, 4.494, 17.382], [9.647, 5.299, 21.449], [4.397, 2.714, 22.554], [0.898, 7.962, 22.551], [3.052, 2.116, 18.553], [7.896, 7.963, 22.551], [9.833, 3.439, 15.602], [4.356, 6.901, 18.936], [1.205, 10.432, 16.364], [7.896, 1.463, 20.969], [0.897, 2.712, 22.552], [0.863, 2.251, 16.078], [2.647, 9.111, 22.983], [7.288, 3.717, 14.659], [0.898, 4.184, 21.163], [0.893, 1.462, 20.967], [2.647, 3.862, 22.981], [9.646, 6.667, 22.921], [7.894, 6.713, 20.966], [6.24, 7.846, 18.956], [3.065, 9.751, 17.234], [6.145, 6.669, 22.921], [9.647, 3.858, 22.974], [7.881, 9.943, 17.919], [2.649, 0.049, 21.454], [9.77, 9.9, 17.426], [6.146, 1.42, 22.924], [6.147, 5.299, 21.45], [1.212, 8.042, 14.585], [9.745, 5.735, 19.268], [7.846, 6.208, 18.817], [3.17, 1.504, 13.218], [7.896, 9.436, 21.163], [6.147, 0.049, 21.454], [9.647, 9.107, 22.975], [6.147, 3.861, 22.978], [5.681, 4.349, 17.368], [4.395, 6.71, 20.964], [1.493, 2.942, 17.764], [5.083, 4.8, 15.438], [2.763, 0.176, 19.084], [5.275, 4.481, 12.846], [4.396, 4.184, 21.164], [4.396, 7.961, 22.551], [6.04, 5.325, 19.256], [4.315, 3.553, 18.448], [7.897, 2.714, 22.552], [8.14, 2.552, 16.215], [0.968, 6.827, 18.783], [4.397, 9.434, 21.164], [2.668, 5.725, 19.319], [5.417, 0.888, 15.664], [6.717, 8.626, 17.144], [9.648, 0.049, 21.452], [0.901, 9.435, 21.165], [2.647, 5.299, 21.451], [7.896, 4.185, 21.162], [6.177, 2.423, 16.854], [2.783, 5.975, 14.872], [8.13, 7.13, 17.113], [9.622, 1.395, 17.058], [4.88, 2.432, 14.298], [9.647, 1.417, 22.924], [0.896, 6.71, 20.967], [0.09, 8.616, 18.658], [6.867, 7.799, 13.54], [6.555, 6.929, 11.715], [0.678, 9.663, 14.758], [5.009, 6.535, 17.045], [2.106, 10.318, 13.824], [9.941, 0.131, 13.768], [4.333, 6.668, 15.378], [8.914, 5.585, 15.438], [9.497, 9.225, 15.602], [0.828, 6.475, 16.792], [5.125, 6.104, 12.347], [6.848, 8.903, 15.061], [4.521, 0.054, 14.094], [8.252, 9.941, 14.461], [5.185, 7.11, 13.843], [3.473, 9.115, 13.858], [8.013, 6.653, 14.02], [3.608, 8.418, 15.539], [1.973, 5.048, 12.895], [0.371, 5.589, 14.379]]}, "structure_after_r2SCAN": {"cell_angstrom": [10.5, 10.5, 28.0], "elements": "O O O O Si O O Si O O O Si O O Si O O Si O O O O O O O O O O Si O Si O Si O O Si O Si O O O O Si O Si O O Si O O Si Si Si O O Si O O O O O Si Si O Si Si O Si Si Si O O O O O O O O O O Hf Hf Hf Hf Hf O Hf O O Hf Hf O O O O O O O O Hf O O O Hf Hf O Hf O O Hf Hf O Hf O O Hf O O O O O O Hf O O Hf Hf Hf O O Hf Hf Hf O Hf O O O O O O O O O Al O Al O O O Al Ho O O Al O O Al O Al O O Ho O", "tags": "01000010101100001000110010110110011101110110101010101000111111100011011021212121222121112212122222112212122111122221211112211211211122221111122111111111111111111111", "positions_angstrom": [[1.927, 1.31, 7.413], [7.914, 9.424, 12.582], [3.949, 4.829, 5.642], [0.362, 1.265, 5.292], [1.901, 1.433, 5.78], [4.692, 8.739, 5.158], [8.812, 5.451, 11.225], [2.369, 4.428, 5.772], [1.215, 1.414, 11.894], [0.579, 6.617, 7.216], [3.821, 6.327, 11.362], [5.952, 3.898, 14.167], [9.398, 4.539, 6.993], [5.057, 4.369, 7.843], [8.849, 8.543, 5.838], [2.846, 0.21, 5.266], [0.587, 9.358, 11.68], [0.757, 1.27, 8.53], [10.086, 7.746, 5.116], [2.122, 8.178, 5.637], [9.239, 0.724, 11.233], [0.932, 6.273, 11.55], [7.41, 8.107, 5.205], [7.438, 3.297, 8.218], [5.374, 2.617, 9.772], [5.612, 6.641, 6.452], [4.786, 8.137, 9.565], [2.295, 8.178, 10.002], [5.364, 5.053, 6.412], [0.297, 3.857, 11.624], [1.657, 6.755, 15.052], [6.166, 9.104, 7.276], [8.04, 3.655, 6.741], [2.797, 3.305, 11.598], [0.05, 5.089, 9.301], [8.73, 8.194, 8.994], [9.86, 1.13, 7.725], [10.556, 0.322, 12.072], [3.316, 8.211, 18.325], [0.988, 2.504, 9.522], [2.357, 2.89, 5.218], [7.979, 9.395, 9.803], [7.489, 6.043, 10.549], [6.804, 4.389, 5.931], [1.381, 2.784, 11.056], [1.598, 4.3, 7.228], [4.059, 1.003, 11.36], [5.981, 8.136, 5.968], [6.643, 0.75, 11.139], [1.528, 5.65, 5.017], [5.271, 1.118, 10.341], [9.491, 1.085, 6.138], [6.078, 3.792, 8.977], [8.904, 10.156, 5.686], [3.611, 9.394, 7.464], [0.962, 7.053, 5.698], [5.458, 9.912, 16.967], [10.207, 8.054, 9.604], [7.873, 6.861, 9.235], [0.944, 10.383, 9.352], [6.434, 4.924, 10.086], [7.906, 10.286, 11.158], [3.675, 7.876, 10.779], [8.875, 8.168, 7.412], [4.966, 9.235, 8.355], [0.256, 5.11, 7.731], [3.848, 8.717, 12.133], [10.381, 5.298, 10.895], [3.306, 9.262, 5.864], [0.919, 8.962, 10.136], [5.177, 0.158, 9.064], [8.444, 2.309, 5.918], [3.196, 6.753, 22.709], [3.855, 1.341, 16.575], [3.192, 1.504, 22.712], [7.822, 1.004, 14.952], [6.693, 9.194, 22.768], [2.29, 2.852, 14.272], [4.94, 1.544, 20.758], [8.189, 4.465, 17.219], [10.194, 5.382, 21.238], [4.944, 2.797, 22.342], [1.445, 8.046, 22.34], [3.368, 2.206, 18.322], [8.442, 8.046, 22.34], [10.129, 3.387, 15.3], [4.824, 6.985, 18.756], [1.498, 10.479, 16.21], [8.443, 1.546, 20.757], [1.444, 2.796, 22.341], [1.19, 2.274, 15.84], [3.194, 9.194, 22.772], [7.539, 3.86, 14.571], [1.445, 4.268, 20.952], [1.44, 1.545, 20.756], [3.194, 3.945, 22.77], [10.192, 6.75, 22.71], [8.441, 6.796, 20.755], [6.747, 7.844, 18.797], [3.413, 9.811, 17.09], [6.692, 6.753, 22.71], [10.194, 3.942, 22.763], [8.196, 9.953, 17.633], [3.196, 0.132, 21.243], [10.099, 9.94, 17.254], [6.693, 1.504, 22.712], [6.693, 5.382, 21.239], [1.635, 8.184, 14.271], [10.265, 5.815, 19.048], [8.345, 6.204, 18.588], [3.464, 1.593, 13.151], [8.443, 9.519, 20.952], [6.694, 0.133, 21.242], [10.194, 9.19, 22.763], [6.694, 3.944, 22.767], [6.073, 4.332, 17.228], [4.941, 6.794, 20.753], [1.819, 3.024, 17.485], [5.269, 4.789, 15.379], [3.189, 0.29, 18.928], [5.501, 4.539, 12.776], [4.943, 4.267, 20.952], [4.943, 8.044, 22.34], [6.519, 5.347, 19.046], [4.676, 3.602, 18.293], [8.444, 2.797, 22.34], [8.5, 2.568, 16.113], [1.463, 6.979, 18.626], [4.944, 9.517, 20.953], [3.171, 5.798, 19.102], [5.792, 0.84, 15.489], [7.048, 8.564, 16.94], [10.195, 0.132, 21.24], [1.447, 9.518, 20.953], [3.194, 5.382, 21.24], [8.443, 4.269, 20.951], [6.516, 2.42, 16.706], [3.09, 6.064, 14.614], [8.517, 7.096, 16.853], [9.963, 1.454, 16.97], [5.231, 2.423, 14.16], [10.194, 1.5, 22.713], [1.443, 6.793, 20.755], [0.45, 8.732, 18.539], [7.104, 7.889, 13.376], [6.706, 6.985, 11.634], [0.909, 9.743, 14.59], [5.471, 6.701, 16.834], [2.308, 10.509, 13.749], [10.154, 0.255, 13.646], [4.612, 6.713, 15.257], [9.124, 5.561, 15.147], [9.819, 9.244, 15.415], [1.389, 6.798, 16.634], [5.285, 6.161, 12.3], [7.101, 9.034, 14.894], [4.709, 0.042, 14.028], [8.544, 9.997, 14.308], [5.489, 7.147, 13.776], [3.53, 9.156, 13.805], [8.351, 6.851, 13.841], [3.832, 8.437, 15.473], [2.169, 5.057, 12.782], [0.638, 5.735, 14.344]]}, "notes_on_the_results": {"known_limit": "Where our DFT code holds a lanthanide's 4f shell in the core, it uses pslibrary's PAW files with an added f projector. That projector was set by agreement with VASP, so a repeat in VASP isn't wholly independent. "}, "run_times": ["melt and quench of 2 cells with the learned potential PET-MAD, 64 runs (164 atoms): 3,241 to 6,886 s each on 4 vCPUs (AMD EPYC, Intel Xeon).", "r²SCAN relaxation in our DFT code, 128 runs (164 atoms): 120 to 968 s each on 16 vCPUs (AMD EPYC, Intel Xeon).", "HSE06 single point in our DFT code, 4 runs (164 atoms): 566 to 756 s each on 16 vCPUs (AMD EPYC, Intel Xeon)."]}